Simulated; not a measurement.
{"formula": "Sc2V3O8", "space_group": "P-1", "property": "altermagnetism and spin splitting", "method": {"name": "r²SCAN+U (U = 1 eV on V)", "program": "dft", "known_error": "Its classing of a given order agreed with a second analysis for all 137 antiferromagnets in our tests, so it is as sure as the calculated order and structure."}, "notes": ["These values belong to the calculated collinear order, which may well not be the real one, and another order would have others.", "In the calculated order, spins are parallel out to 2.67 Å, and opposed in all of the V1–V2 pairs at 2.91 Å and in none at 2.95 Å. An element's sites are numbered as they come in the structure. The real crystal's pattern can be another.", "The remaining notes are on the crystal's structure and ground state.", "In our tests on oxides, the gap in r²SCAN with a U missed measured ones by 0.5 eV on average, and was about as often too wide as too narrow.", "r²SCAN+U can choose the wrong magnetic order, or give one to a crystal that really has none.", "With a U, an order of the d orbitals can distort a crystal far more than it really does."], "caution": "The crystal's structure or ground state is in some doubt; see the notes after the results.", "structure": {"cell": {"a": 4.981, "b": 5.753, "c": 6.01, "alpha": 118.35, "beta": 107.87, "gamma": 90.23}, "sites": [["Sc", "2i", 0.1648, 0.7305, 0.4632], ["V", "1a", 0, 0, 0], ["V", "2i", 0.4979, 0.7361, 0.0088], ["O", "2i", 0.0917, 0.1135, 0.7626], ["O", "2i", 0.0919, 0.6477, 0.7621], ["O", "2i", 0.4139, 0.6191, 0.2195], ["O", "2i", 0.4313, 0.1157, 0.2154]], "relaxed_in": "r²SCAN+U (U = 1 eV on V)", "starting_structure": "a calculated one from the Alexandria database"}, "values": {"is_altermagnet": false, "largest_spin_moment_within_a_sphere_μB": 1.47}, "ground_state": {"method": "r²SCAN+U", "program": "dft", "energy_above_hull_meV_per_atom": 9, "magnetic_order": "antiferromagnetic", "kind_of_order_is_decided_in_this_method": false}, "notes_on_the_results": {"notes": ["It isn't an altermagnet, since a translation takes one spin's atoms to the other's, which makes the two spins' bands the same at every k-point. The search of orders couldn't be completed with an order in a larger cell, which might lie lower, so it isn't ranked against other sorts of order.", "The remaining notes are on the crystal's structure and ground state.", "The crystal's relaxation began in space group C2/m with 13 atoms in the primitive cell, and didn't keep that symmetry.", "The magnetic order is undecided, since an order in a larger cell might lie lower by a rougher run, and the search that included it couldn't be completed.", "Against the structure on which the magnetic orders were first compared, the lowest one's relaxation shifts atoms by up to 0.06 Å."]}}